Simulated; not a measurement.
{"material": "amorphous Ge₁₄Sb₁₁Te₇₅", "family": "selector and phase-change alloys", "design": {"base": "Te", "second": "Sb", "second_percent": 11, "third": "Ge", "third_percent": 14, "fourth": null, "fourth_percent": 0}, "nominal_atomic_percent": {"Ge": 14.0, "Sb": 11.0, "Te": 75.0}, "method": "One cell of this glass, which learned potentials quenched from the melt and DFT then relaxed. One cell's values scatter about the glass's. The melts were cooled under a load, which was chosen to bring six trial glasses near their measured densities. So fast a quench leaves more disorder than a real glass has, and the composition may really crystallise or unmix. VASP then calculated the cells in r²SCAN+rVV10 at one k-point, without spin. A cell counts as relaxed if no force is over 0.15 eV/Å. A learned potential proposes how the ions follow a strain or a field, and directions in which it slides are pinned. That can leave one cell's modulus a fifth too high. The moduli are Voigt's averages, an upper bound. Neighbours are counted within 0.4 Å of the sum of their covalent radii but not across four-membered rings, and their means are over the atoms. The mean bond length averages each kind of bond's median. The formation energy is from the elements' crystals and molecules, whose runs had their own cutoff and k-meshes, with no correction. The electrons' responses are plain r²SCAN's. The spectrum is of independent electrons on a finer mesh, with the empty bands raised by HSE06's shift. Tauc's line is fitted where α is 100,000 to 400,000 per cm. The index is at 1550 nm, from that spectrum alone. The index leaves out the defects' absorption, below the Tauc gap or under 0.25 eV in r²SCAN. A nearly gapless cell's index can be a fifth from the others'.", "check_against_measurements": {"summary": "Against measurements on chalcogenide films and glasses, this method's mean error, and its root-mean-square error in a change, were: density 3% low and 4% (32 cases, and 1 with no value); Young's modulus 14% low and 20% (32 cases); index 7% high and 11% (18 cases); dielectric constant κ 4% high and 24% (8 cases, and 2 with no value); Tauc gap 22% low and 29% (27 cases). Over amorphous materials of all sorts, they were 1% high and 2% for 50 bond lengths, and 1% high and 13% for 53 coordination numbers. Between like materials the Tauc gap did no better than predicting no change. There were too few cases to judge dielectric constant κ. No formation energy or thermal conductivity was compared.", "properties": {"density": {"bar": "met", "least_change_taken_as_resolved": "10%"}, "Young's modulus": {"bar": "missed, with an error in a change of 20%, against a bar of 13% and 44% for predicting no change", "least_change_taken_as_resolved": "22%"}, "refractive index": {"bar": "missed, with an error in a change of 11%, against a bar of 3.5% and 22% for predicting no change", "least_change_taken_as_resolved": "13%"}, "mean bond length": {"bar": "missed, with an error in a change of 2.7% among films, against a bar of 2% and 22% for predicting no change", "least_change_taken_as_resolved": "4%"}, "mean coordination number": {"bar": "missed, with an error in a change of 13% (15% among films), against a bar of 10% and 69% for predicting no change", "least_change_taken_as_resolved": "17%"}}, "failed": {"Tauc gap, between like materials": "an error in a change of 29%, against a bar of 9% and 24% for predicting no change"}}, "atoms_in_the_cell": {"Ge": 14, "Sb": 12, "Te": 76}, "density_g_per_cm3": 5.747, "youngs_modulus_gpa": 22.484, "mean_coordination": 2.608, "mean_bond_length_angstrom": 2.812, "formation_energy_ev_per_atom": 0.069, "bulk_modulus_gpa": 18.66, "shear_modulus_gpa": 8.653, "failures": [], "structure_from_the_learned_potential": {"cubic_cell_side_angstrom": 15.099, "positions_angstrom": {"Ge": [[1.902, 0.291, 1.614], [9.06, 5.506, 0.258], [9.071, 3.344, 5.608], [5.44, 2.068, 3.992], [1.432, 2.28, 4.782], [13.452, 15.053, 12.576], [6.503, 8.787, 14.833], [8.252, 6.46, 8.742], [5.846, 2.397, 12.737], [0.484, 7.573, 12.783], [11.015, 8.739, 3.255], [13.981, 8.432, 1.609], [14.841, 0.783, 9.003], [6.586, 9.707, 3.946]], "Sb": [[2.121, 6.829, 1.472], [5.421, 6.91, 5.791], [0.669, 3.768, 14.461], [12.322, 14.586, 2.039], [4.982, 3.919, 9.072], [4.536, 10.58, 0.065], [0.255, 13.552, 4.926], [12.514, 1.805, 5.471], [9.618, 0.303, 14.063], [7.387, 12.293, 10.383], [1.87, 2.29, 8.464], [10.832, 8.164, 6.742]], "Te": [[5.468, 6.474, 2.911], [12.01, 10.106, 1.282], [7.411, 2.83, 8.151], [11.147, 4.105, 3.67], [13.876, 11.355, 11.146], [10.035, 1.94, 2.362], [0.961, 9.135, 0.114], [1.784, 9.257, 10.987], [0.605, 13.981, 10.599], [3.652, 14.063, 3.011], [5.551, 4.729, 11.697], [11.204, 3.219, 7.546], [4.174, 9.374, 2.596], [4.622, 9.063, 11.531], [12.713, 10.429, 7.156], [10.972, 14.13, 11.884], [13.302, 2.161, 10.637], [2.953, 2.407, 0.442], [6.645, 12.301, 0.807], [5.705, 0.794, 1.583], [1.537, 3.152, 11.633], [3.251, 3.792, 3.49], [1.435, 11.387, 12.786], [9.726, 0.452, 4.887], [11.597, 11.617, 9.375], [3.585, 0.956, 12.551], [1.602, 11.722, 2.953], [7.288, 10.404, 8.185], [7.681, 8.718, 12.486], [3.341, 4.93, 6.108], [1.905, 6.485, 9.061], [6.996, 2.774, 15.041], [6.433, 6.187, 14.8], [14.513, 8.462, 8.254], [9.103, 14.35, 7.609], [12.856, 6.14, 0.362], [9.317, 8.772, 9.361], [1.075, 14.218, 14.543], [8.693, 6.151, 6.199], [12.703, 12.72, 4.201], [15.05, 5.024, 2.064], [13.45, 14.675, 7.146], [4.084, 0.78, 9.787], [14.959, 1.23, 2.953], [12.975, 1.696, 14.618], [12.01, 4.028, 13.465], [3.405, 8.946, 6.269], [10.09, 13.318, 0.85], [14.971, 9.672, 3.953], [10.904, 1.099, 9.485], [2.649, 0.551, 6.301], [9.679, 10.26, 4.884], [5.37, 12.428, 6.694], [0.869, 11.529, 6.968], [4.932, 11.78, 11.793], [2.45, 12.956, 8.689], [7.52, 1.115, 11.228], [7.114, 4.081, 3.38], [12.609, 7.183, 4.604], [13.67, 13.09, 15.022], [2.713, 5.728, 14.025], [13.17, 8.977, 12.475], [14.885, 3.656, 6.215], [12.69, 6.383, 8.381], [6.34, 12.425, 4.004], [11.316, 6.684, 11.23], [5.675, 6.769, 8.942], [7.138, 14.266, 13.231], [9.139, 11.06, 12.25], [9.398, 4.741, 10.314], [0.028, 5.406, 10.756], [8.115, 9.752, 1.619], [6.469, 15.06, 7.223], [9.054, 7.106, 2.531], [10.466, 7.402, 14.012], [1.483, 7.483, 4.891]]}}, "structure_relaxed_by_dft": {"cubic_cell_side_angstrom": 15.209, "positions_angstrom": {"Ge": [[2.029, 0.307, 1.662], [8.974, 5.679, 0.212], [9.222, 3.392, 5.631], [5.529, 2.162, 4.183], [1.496, 2.287, 4.858], [13.568, 0.032, 12.868], [6.585, 9.038, 14.867], [8.24, 6.514, 8.774], [5.935, 2.47, 12.892], [0.613, 7.534, 12.898], [11.092, 8.796, 3.217], [14.048, 8.261, 1.649], [15.052, 0.694, 9.16], [6.735, 9.884, 3.999]], "Sb": [[2.194, 6.746, 1.534], [5.44, 7.094, 5.694], [0.739, 3.634, 14.749], [12.446, 14.731, 1.994], [4.988, 3.949, 9.058], [4.577, 10.817, 15.192], [0.266, 13.66, 4.956], [12.749, 1.897, 5.631], [9.594, 0.398, 14.111], [7.183, 12.484, 10.153], [2.026, 2.18, 8.638], [10.943, 8.165, 6.766]], "Te": [[5.487, 6.756, 2.823], [12.185, 10.147, 1.297], [7.43, 2.803, 8.017], [11.241, 4.072, 3.682], [13.81, 11.236, 11.246], [10.119, 1.785, 2.539], [1.015, 9.045, 0.166], [1.799, 9.268, 11.08], [0.495, 13.975, 10.826], [3.764, 14.181, 3.068], [5.623, 4.743, 11.706], [11.25, 3.226, 7.641], [4.26, 9.511, 2.585], [4.634, 9.113, 11.665], [12.865, 10.411, 7.18], [11.113, 14.274, 12.018], [13.433, 2.201, 10.608], [3.198, 2.428, 0.553], [6.711, 12.496, 0.797], [5.782, 0.829, 1.815], [1.63, 3.126, 11.781], [3.343, 3.811, 3.557], [1.213, 11.288, 12.924], [9.694, 0.546, 5.043], [11.549, 11.437, 9.395], [3.688, 0.984, 12.694], [1.666, 11.735, 3.046], [7.144, 10.493, 8.11], [7.765, 8.91, 12.495], [3.489, 5.013, 6.143], [1.852, 6.479, 9.227], [7.065, 2.865, 15.203], [6.414, 6.437, 14.786], [14.713, 8.371, 8.269], [8.993, 14.301, 7.914], [12.597, 6.151, 0.024], [9.306, 8.85, 9.287], [1.156, 14.45, 14.645], [8.766, 6.215, 6.203], [12.759, 12.934, 4.209], [15.162, 5.099, 2.033], [13.64, 14.798, 7.264], [4.137, 0.584, 9.93], [15.164, 1.224, 2.993], [12.856, 1.887, 14.764], [12.436, 4.21, 13.121], [3.411, 9.111, 6.156], [10.233, 13.452, 0.788], [15.12, 9.674, 3.911], [11.043, 0.972, 9.69], [2.73, 0.536, 6.35], [9.788, 10.288, 4.944], [5.223, 12.475, 6.709], [0.734, 11.561, 7.015], [4.896, 11.832, 11.981], [2.265, 12.889, 8.878], [7.653, 1.154, 11.444], [7.174, 4.189, 3.582], [12.67, 7.185, 4.55], [13.852, 13.28, 15.009], [2.697, 5.651, 14.141], [13.353, 8.832, 12.656], [15.041, 3.668, 6.305], [12.818, 6.33, 8.454], [6.523, 12.592, 4.25], [11.419, 6.733, 11.19], [5.618, 6.767, 8.921], [7.174, 14.336, 13.372], [9.065, 11.36, 11.992], [9.369, 4.848, 10.42], [0.016, 5.372, 10.978], [8.188, 10.003, 1.624], [6.501, 0.119, 7.289], [9.058, 7.263, 2.529], [10.382, 7.542, 13.994], [1.524, 7.51, 4.857]]}}, "run_times": ["melt and quench on a learned NEP in LAMMPS, and an anneal on PET-MAD-S 1.6, 6 runs (97 to 102 atoms): 942 to 1,255 s each on 4 vCPUs (AMD EPYC).", "r²SCAN+rVV10 relaxation in VASP, 6 runs (97 to 102 atoms): 787 to 1,728 s each on 16 vCPUs (AMD EPYC, Intel Xeon).", "r²SCAN response to a field in VASP, with no result, 2 runs: 114 to 146 s each on 16 vCPUs (AMD EPYC).", "r²SCAN+rVV10 elastic constants in VASP, 6 runs (97 to 102 atoms): 1,024 to 1,544 s each on 16 vCPUs (AMD EPYC, Intel Xeon).", "HSE06 levels in VASP, 4 runs (97 to 102 atoms): 205 to 317 s each on 16 vCPUs (AMD EPYC, Intel Xeon).", "r²SCAN optical spectrum in VASP, 4 runs (97 to 102 atoms): 697 to 1,014 s each on 16 vCPUs (AMD EPYC).", "r²SCAN response to a field in VASP, 2 runs (98 to 102 atoms): 1,754 to 4,605 s each on 16 vCPUs (AMD EPYC, Intel Xeon).", "r²SCAN+rVV10 force constants in VASP, 2 runs (98 to 102 atoms): 710 to 1,046 s each on 16 vCPUs (AMD EPYC, Intel Xeon)."]}